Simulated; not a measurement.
{"series": "Permittivity and gap: perovskite SrMO₃ with 1 Al for M and 1 Nb for M in 8 formula units, in the lowest arrangement found, stress-free", "what_changes": "M", "about": "These values are gathered from the members' own records, and the series may have further members that aren't given here. A pair of members is compared in the methods that have both. The methods disagree on it if two put it in opposite orders, each by more than any stated margin, and it's otherwise too close to tell if one is within that margin. Signs are counted likewise. A percentage is null where the mean size is within the margin. Agreement between methods doesn't show that they're right.", "quantities": [{"quantity": "1000 over the mean static permittivity", "methods_and_checks": [{"for": ["Hf", "Zr"], "about": "DFT in VASP at 0 K, in small ordered cells, from structures that the learned potential PET-MAD proposed. Each functional has its own relaxations. A ferroelectric cell's permittivity is that of one frozen domain. So a dopant or strain that makes it more polar can lower it here, and yet raise it at room temperature, by bringing the Curie point nearer. No such permittivity has a check against measurements. Of the checks against measurements that bear on such cells, r²SCAN+rVV10 passed 2 and missed 1, as the members' records say. It missed the check of changes with doping and alloying. A doped cell is one arrangement in one shape of cell, either of which can decide the sign of a change."}, {"for": ["Ti"], "about": "DFT in VASP at 0 K, in small ordered cells, from structures that the learned potential PET-MAD proposed. Each functional has its own relaxations. A ferroelectric cell's permittivity is that of one frozen domain. So a dopant or strain that makes it more polar can lower it here, and yet raise it at room temperature, by bringing the Curie point nearer. No such permittivity has a check against measurements. Of the checks against measurements that bear on such cells, r²SCAN+rVV10 passed 2 and missed 3, as the members' records say. It missed the check of changes with doping and alloying. A doped cell is one arrangement in one shape of cell, either of which can decide the sign of a change. Undoped SrTiO₃ is slightly ferroelectric here in r²SCAN+rVV10 and PBEsol, but not in the LDA, so a change that undoes this can raise its permittivity. The real crystal isn't polar even when cold, because of its ions' quantum motion, which is left out here."}], "members": [{"member": "Hf", "note": "As the cell repeats, its added Nb and Al atoms form endless rows of sites under 4 Å apart.", "r²SCAN+rVV10": 28.0, "PBEsol": 24.0, "LDA": 25.7}, {"member": "Ti", "note": "As the cell repeats, its added Nb and Al atoms form endless rows of sites under 4 Å apart. By formal charges, its ions' shifts give a polarisation in µC/cm² of 4.9 in r²SCAN+rVV10, 6 in PBEsol and 3.3 in the LDA. Its own record lists a doubt.", "r²SCAN+rVV10": 5.4, "PBEsol": 4.3, "LDA": 5.7}, {"member": "Zr", "note": "As the cell repeats, its added Nb and Al atoms form endless rows of sites under 4 Å apart.", "r²SCAN+rVV10": 21.1, "PBEsol": 18.1, "LDA": 20.1}], "agreement": {"margin": 0.4, "all methods": {"on_each_member's_sign": {"agree": 3, "disagree": 0}, "on_each_pair's_order": {"agree": 3, "disagree": 0}}, "PBEsol against r²SCAN+rVV10": {"on_each_member's_sign": {"agree": 3, "disagree": 0}, "on_each_pair's_order": {"agree": 3, "disagree": 0}, "mean_difference": -2.7, "mean_absolute_difference_as_percent_of_the_mean_size": 14.9, "mean_absolute_difference_in_changes_between_members_as_percent_of_their_mean_size": 12.8}, "LDA against r²SCAN+rVV10": {"on_each_member's_sign": {"agree": 3, "disagree": 0}, "on_each_pair's_order": {"agree": 3, "disagree": 0}, "mean_difference": -1.0, "mean_absolute_difference_as_percent_of_the_mean_size": 6.6, "mean_absolute_difference_in_changes_between_members_as_percent_of_their_mean_size": 11.5}}}, {"quantity": "the permittivity between fields of ±1 MV/cm along the most polarisable axis", "methods_and_checks": [{"for": ["Hf", "Zr"], "about": "DFT in VASP at 0 K, in small ordered cells, from structures that the learned potential PET-MAD proposed. Each functional has its own relaxations. For such cells it has no check against measurements. A doped cell is one arrangement in one shape of cell, either of which can decide the sign of a change."}, {"for": ["Ti"], "about": "DFT in VASP at 0 K, in small ordered cells, from structures that the learned potential PET-MAD proposed. Each functional has its own relaxations. Of the checks against measurements that bear on such cells, r²SCAN+rVV10 passed none and missed 1, as the members' records say. A doped cell is one arrangement in one shape of cell, either of which can decide the sign of a change."}], "members": [{"member": "Hf", "note": "As the cell repeats, its added Nb and Al atoms form endless rows of sites under 4 Å apart.", "r²SCAN+rVV10": 37.9, "PBEsol": 42.8, "LDA": 39.2}, {"member": "Ti", "note": "As the cell repeats, its added Nb and Al atoms form endless rows of sites under 4 Å apart. Its own record lists a doubt.", "r²SCAN+rVV10": 148.0, "PBEsol": 158.0, "LDA": 126.0}, {"member": "Zr", "note": "As the cell repeats, its added Nb and Al atoms form endless rows of sites under 4 Å apart.", "r²SCAN+rVV10": 47.3, "PBEsol": 57.0, "LDA": 52.6}], "agreement": {"margin": 3.8, "all methods": {"on_each_member's_sign": {"agree": 3, "disagree": 0}, "on_each_pair's_order": {"agree": 3, "disagree": 0}}, "PBEsol against r²SCAN+rVV10": {"on_each_member's_sign": {"agree": 3, "disagree": 0}, "on_each_pair's_order": {"agree": 3, "disagree": 0}, "mean_difference": 8.2, "mean_absolute_difference_as_percent_of_the_mean_size": 10.5, "mean_absolute_difference_in_changes_between_members_as_percent_of_their_mean_size": 4.6}, "LDA against r²SCAN+rVV10": {"on_each_member's_sign": {"agree": 3, "disagree": 0}, "on_each_pair's_order": {"agree": 3, "disagree": 0}, "mean_difference": -5.13, "mean_absolute_difference_as_percent_of_the_mean_size": 12.3, "mean_absolute_difference_in_changes_between_members_as_percent_of_their_mean_size": 24.8}}}, {"quantity": "the gap, in eV", "methods_and_checks": ["DFT in VASP at 0 K, in small ordered cells, from structures that the learned potential PET-MAD proposed. Each functional has its own relaxations, but for the hybrids and any G₀W₀, which are on the r²SCAN+rVV10 structures. Of the checks against measurements that bear on such cells, HSE06 passed 1 and missed none, as the members' records say. A doped cell is one arrangement in one shape of cell, either of which can decide the sign of a change."], "members": [{"member": "Hf", "note": "As the cell repeats, its added Nb and Al atoms form endless rows of sites under 4 Å apart.", "r²SCAN+rVV10": 3.38, "PBEsol": 2.99, "LDA": 3.02, "HSE06": 4.44, "dielectric-dependent hybrid": 4.94}, {"member": "Ti", "note": "As the cell repeats, its added Nb and Al atoms form endless rows of sites under 4 Å apart. Its own record lists a doubt.", "r²SCAN+rVV10": 2.29, "PBEsol": 1.95, "LDA": 1.91, "HSE06": 3.38, "dielectric-dependent hybrid": 3.42}, {"member": "Zr", "note": "As the cell repeats, its added Nb and Al atoms form endless rows of sites under 4 Å apart.", "r²SCAN+rVV10": 3.29, "PBEsol": 2.89, "LDA": 2.94, "HSE06": 4.34, "dielectric-dependent hybrid": 4.76}], "agreement": {"margin": 0.02, "all methods": {"on_each_member's_sign": {"agree": 3, "disagree": 0}, "on_each_pair's_order": {"agree": 3, "disagree": 0}}, "PBEsol against r²SCAN+rVV10": {"on_each_member's_sign": {"agree": 3, "disagree": 0}, "on_each_pair's_order": {"agree": 3, "disagree": 0}, "mean_difference": -0.377, "mean_absolute_difference_as_percent_of_the_mean_size": 12.6, "mean_absolute_difference_in_changes_between_members_as_percent_of_their_mean_size": 5.5}, "LDA against r²SCAN+rVV10": {"on_each_member's_sign": {"agree": 3, "disagree": 0}, "on_each_pair's_order": {"agree": 3, "disagree": 0}, "mean_difference": -0.363, "mean_absolute_difference_as_percent_of_the_mean_size": 12.2, "mean_absolute_difference_in_changes_between_members_as_percent_of_their_mean_size": 2.8}, "HSE06 against r²SCAN+rVV10": {"on_each_member's_sign": {"agree": 3, "disagree": 0}, "on_each_pair's_order": {"agree": 3, "disagree": 0}, "mean_difference": 1.07, "mean_absolute_difference_as_percent_of_the_mean_size": 35.7, "mean_absolute_difference_in_changes_between_members_as_percent_of_their_mean_size": 3.7}, "dielectric-dependent hybrid against r²SCAN+rVV10": {"on_each_member's_sign": {"agree": 3, "disagree": 0}, "on_each_pair's_order": {"agree": 3, "disagree": 0}, "mean_difference": 1.39, "mean_absolute_difference_as_percent_of_the_mean_size": 46.4, "mean_absolute_difference_in_changes_between_members_as_percent_of_their_mean_size": 39.4}}}]}